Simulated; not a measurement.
{"formula": "La3Co", "space_group": "Cmcm", "property": "magnetic ground state among collinear orders", "method": {"name": "r²SCAN", "program": "dft", "known_error": "On metals of V to Ni other than oxides and halides in our tests, it told rightly whether a magnet has a net moment or is an antiferromagnet in 82 of 96, made strong magnets' net moments 14% too large on average, and gave moments to 13 of 22 that have no magnetic order. Its competing phases and elements may have used any of our builds. Put on one zero, their energies agreed within 0.13 meV per atom in nine of ten, but about one magnetic run in fifty ended in another state."}, "notes": ["The moments are spins alone, and a site's is that within a sphere whose radius is about 0.4 of its atom's shortest bond.", "A label such as La2 counts that element's sites, in the structure's order.", "The polarisation is averaged over about 0.1 eV.", "r²SCAN puts the magnetic metals Cr, Fe and Co too low in energy beside many of their compounds, so one that has been made can seem unstable, most of all where that element is among its competing phases."], "caution": "Some of these results are doubtful; see the notes after them.", "values": {"magnetic_order": "ferromagnetic", "kind_of_order_is_decided_in_this_method": false, "net_moment_μB_per_formula_unit": 0.43, "magnetisation_T": 0.041, "site_moments_μB": {"La2": 0.09, "Co": -0.08}, "spin_polarisation_at_fermi_level_percent": 2, "list_of_orders": [{"order": "parallel spins", "energy_meV_per_magnetic_atom": 0}, {"order": "parallel spins with another filling of the orbitals", "energy_meV_per_magnetic_atom": 5.4}, {"order": "no moments", "energy_meV_per_magnetic_atom": 5.5}]}, "structure": {"cell": {"a": 3.777, "b": 12.679, "c": 10.232}, "sites": [["La", "4c", 0, 0.1024, 0.25], ["La", "8f", 0, 0.3538, 0.0765], ["Co", "4c", 0, 0.7522, 0.25]], "relaxed_in": "r²SCAN", "starting_structure": "a calculated one from the Alexandria database"}, "ground_state": {"method": "r²SCAN", "program": "dft", "energy_above_hull_meV_per_atom": 78}, "notes_on_the_results": {"notes": ["By their coarse meshes of k-points, the list's energies can be several meV off.", "Another structure of this formula, one from the Materials Project in space group Pnma, lies 49 meV per atom below the crystal.", "The magnetic order is undecided, since the lowest states are too close to rank with confidence. One of them has no moments, and the values are for another. DFT often gives a metal weak moments that the real one lacks, so this one's may not be real.", "This is the lowest state found from eight collinear starts. The list's distances and energies, per magnetic atom, are from rougher runs with fewer k-points, on the structure relaxed from parallel spins. With the two compared states relaxed and with the full k-points, the best other state lies 4.0 meV per magnetic atom higher. The list leaves out further states, from +5.4 up. The atoms that count as magnetic here are 2/3 of the La and all of the Co."]}}